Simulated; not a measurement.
{"series": "on α-cristobalite SiO₂(101) with 4.9 single silanols per nm²: first SiMe₂L₂ binds at O–H and loses L as HL; and in this step NH₃ replaces the grafted group's L with NH₂, releasing HL", "what_changes": "the ligand L", "about": "These values are gathered from the members' own records, and the series may have further members that aren't given here. A pair of members is compared in the methods that have both. The methods disagree on it if two put it in opposite orders, each by more than any stated margin, and it's otherwise too close to tell if one is within that margin. Signs are counted likewise. A percentage is null where the mean size is within the margin. Agreement between methods doesn't show that they're right.", "quantities": [{"quantity": "the barrier from the lowest earlier minimum on the surface to the saddle, in eV", "methods_and_checks": ["Plane-wave PAW DFT on slabs in VASP 6.6.1, with no zero-point terms. A learned potential proposed the structures, r²SCAN+rVV10 converged them, and any other method is a single point on those. This sort of step missed our check against measurements. Against 4 measured apparent activation energies, of silanes with silica's OH and of water with Al–CH₃, with zero-point terms added, r²SCAN+rVV10 was off by 0.27 eV on average (31% of their mean size), and too low in 2. On the same structures the error was 0.26 eV (30%) in HSE06-D3(BJ), 0.28 eV (33%) in rev-vdW-DF2, 0.48 eV (56%) in RPBE. Of 5 differences over 0.3 eV between those cases, r²SCAN+rVV10 had the right sign in 3, and was off by 0.45 eV (55%) on average. One reference was measured in supercritical CO₂, and one is our slope through two measured rates. No barrier of a metal precursor, or on a nitride, was checked. As a rough test of energies, one molecule's ligand exchanges in r²SCAN+rVV10 released this share of a whole cycle's measured heat, which includes the film's condensation: 72% for Al₂O₃. These checks, and any counts of repeated searches, are from calculations in our DFT code, another code. On our DFT code's structures for 81 cases, VASP's barriers and energies differed from that code's by a mean 0.016 eV in r²SCAN+rVV10 (1.4% of their mean size), by 0.009 eV or less in HSE06-D3(BJ) and RPBE (under 1%), and by 0.031 eV in rev-vdW-DF2 (3%). In the 38 quickest of 64 cases that were repeated whole, r²SCAN+rVV10's values differed by a median 0.013 eV (1%). But three of those searches ended with another path or site, and had values up to fourfold, or 1.5 eV, apart. RPBE has no dispersion term, so can put a state that dispersion binds, as it does a large adsorbed molecule, far too high. The methods' agreement is therefore also counted without it. A value “on a cluster” is a hybrid's on the slab, corrected to the named method on a cluster that is cut from it, and so isn't independent of that hybrid's."], "members": [{"member": "Cl", "note": "Its own record lists a doubt.", "r²SCAN+rVV10": 0.78, "CCSD(T) on a cluster": 0.89, "HSE06-D3(BJ)": 0.86, "rev-vdW-DF2": 0.8, "RPBE": 1.01, "ωB97M-V on a cluster": 0.86}, {"member": "H", "r²SCAN+rVV10": 1.42, "CCSD(T) on a cluster": 1.63, "HSE06-D3(BJ)": 1.45, "rev-vdW-DF2": 1.4, "RPBE": 1.56, "ωB97M-V on a cluster": 1.55}], "agreement": {"margin": 0.03, "all methods but CCSD(T) on a cluster and RPBE and ωB97M-V on a cluster": {"on_each_member's_sign": {"agree": 2, "disagree": 0}, "on_each_pair's_order": {"agree": 1, "disagree": 0}}, "all methods": {"on_each_member's_sign": {"agree": 2, "disagree": 0}, "on_each_pair's_order": {"agree": 1, "disagree": 0}}, "HSE06-D3(BJ) against r²SCAN+rVV10": {"on_each_member's_sign": {"agree": 2, "disagree": 0}, "on_each_pair's_order": {"agree": 1, "disagree": 0}, "mean_difference": 0.055, "mean_absolute_difference_as_percent_of_the_mean_size": 5.0, "mean_absolute_difference_in_changes_between_members_as_percent_of_their_mean_size": 7.8}, "rev-vdW-DF2 against r²SCAN+rVV10": {"on_each_member's_sign": {"agree": 2, "disagree": 0}, "on_each_pair's_order": {"agree": 1, "disagree": 0}, "mean_difference": 0.0, "mean_absolute_difference_as_percent_of_the_mean_size": 1.8, "mean_absolute_difference_in_changes_between_members_as_percent_of_their_mean_size": 6.3}, "CCSD(T) on a cluster against r²SCAN+rVV10": {"on_each_member's_sign": {"agree": 2, "disagree": 0}, "on_each_pair's_order": {"agree": 1, "disagree": 0}, "mean_difference": 0.16, "mean_absolute_difference_as_percent_of_the_mean_size": 14.5, "mean_absolute_difference_in_changes_between_members_as_percent_of_their_mean_size": 15.6}, "RPBE against r²SCAN+rVV10": {"on_each_member's_sign": {"agree": 2, "disagree": 0}, "on_each_pair's_order": {"agree": 1, "disagree": 0}, "mean_difference": 0.185, "mean_absolute_difference_as_percent_of_the_mean_size": 16.8, "mean_absolute_difference_in_changes_between_members_as_percent_of_their_mean_size": 14.1}, "ωB97M-V on a cluster against r²SCAN+rVV10": {"on_each_member's_sign": {"agree": 2, "disagree": 0}, "on_each_pair's_order": {"agree": 1, "disagree": 0}, "mean_difference": 0.105, "mean_absolute_difference_as_percent_of_the_mean_size": 9.5, "mean_absolute_difference_in_changes_between_members_as_percent_of_their_mean_size": 7.8}}}, {"quantity": "the largest rise on the whole way from the reactants to the products, any desorption included, in eV", "methods_and_checks": ["Plane-wave PAW DFT on slabs in VASP 6.6.1, with no zero-point terms. A learned potential proposed the structures, r²SCAN+rVV10 converged them, and any other method is a single point on those. This sort of step missed our check against measurements. Against 4 measured apparent activation energies, of silanes with silica's OH and of water with Al–CH₃, with zero-point terms added, r²SCAN+rVV10 was off by 0.27 eV on average (31% of their mean size), and too low in 2. On the same structures the error was 0.26 eV (30%) in HSE06-D3(BJ), 0.28 eV (33%) in rev-vdW-DF2, 0.48 eV (56%) in RPBE. Of 5 differences over 0.3 eV between those cases, r²SCAN+rVV10 had the right sign in 3, and was off by 0.45 eV (55%) on average. One reference was measured in supercritical CO₂, and one is our slope through two measured rates. No barrier of a metal precursor, or on a nitride, was checked. As a rough test of energies, one molecule's ligand exchanges in r²SCAN+rVV10 released this share of a whole cycle's measured heat, which includes the film's condensation: 72% for Al₂O₃. These checks, and any counts of repeated searches, are from calculations in our DFT code, another code. On our DFT code's structures for 81 cases, VASP's barriers and energies differed from that code's by a mean 0.016 eV in r²SCAN+rVV10 (1.4% of their mean size), by 0.009 eV or less in HSE06-D3(BJ) and RPBE (under 1%), and by 0.031 eV in rev-vdW-DF2 (3%). In the 38 quickest of 64 cases that were repeated whole, r²SCAN+rVV10's values differed by a median 0.013 eV (1%). But three of those searches ended with another path or site, and had values up to fourfold, or 1.5 eV, apart. RPBE has no dispersion term, so can put a state that dispersion binds, as it does a large adsorbed molecule, far too high. The methods' agreement is therefore also counted without it. A value “on a cluster” is a hybrid's on the slab, corrected to the named method on a cluster that is cut from it, and so isn't independent of that hybrid's."], "members": [{"member": "Cl", "note": "Its own record lists a doubt.", "r²SCAN+rVV10": 1.03, "CCSD(T) on a cluster": 1.03, "HSE06-D3(BJ)": 1.08, "rev-vdW-DF2": 1.01, "RPBE": 1.01, "ωB97M-V on a cluster": 1.07}, {"member": "H", "r²SCAN+rVV10": 1.42, "CCSD(T) on a cluster": 1.63, "HSE06-D3(BJ)": 1.45, "rev-vdW-DF2": 1.4, "RPBE": 1.56, "ωB97M-V on a cluster": 1.55}], "agreement": {"margin": 0.03, "all methods but CCSD(T) on a cluster and RPBE and ωB97M-V on a cluster": {"on_each_member's_sign": {"agree": 2, "disagree": 0}, "on_each_pair's_order": {"agree": 1, "disagree": 0}}, "all methods": {"on_each_member's_sign": {"agree": 2, "disagree": 0}, "on_each_pair's_order": {"agree": 1, "disagree": 0}}, "HSE06-D3(BJ) against r²SCAN+rVV10": {"on_each_member's_sign": {"agree": 2, "disagree": 0}, "on_each_pair's_order": {"agree": 1, "disagree": 0}, "mean_difference": 0.04, "mean_absolute_difference_as_percent_of_the_mean_size": 3.3, "mean_absolute_difference_in_changes_between_members_as_percent_of_their_mean_size": 5.1}, "rev-vdW-DF2 against r²SCAN+rVV10": {"on_each_member's_sign": {"agree": 2, "disagree": 0}, "on_each_pair's_order": {"agree": 1, "disagree": 0}, "mean_difference": -0.02, "mean_absolute_difference_as_percent_of_the_mean_size": 1.6, "mean_absolute_difference_in_changes_between_members_as_percent_of_their_mean_size": 0.0}, "CCSD(T) on a cluster against r²SCAN+rVV10": {"on_each_member's_sign": {"agree": 2, "disagree": 0}, "on_each_pair's_order": {"agree": 1, "disagree": 0}, "mean_difference": 0.105, "mean_absolute_difference_as_percent_of_the_mean_size": 8.6, "mean_absolute_difference_in_changes_between_members_as_percent_of_their_mean_size": 53.8}, "RPBE against r²SCAN+rVV10": {"on_each_member's_sign": {"agree": 2, "disagree": 0}, "on_each_pair's_order": {"agree": 1, "disagree": 0}, "mean_difference": 0.06, "mean_absolute_difference_as_percent_of_the_mean_size": 6.5, "mean_absolute_difference_in_changes_between_members_as_percent_of_their_mean_size": 41.0}, "ωB97M-V on a cluster against r²SCAN+rVV10": {"on_each_member's_sign": {"agree": 2, "disagree": 0}, "on_each_pair's_order": {"agree": 1, "disagree": 0}, "mean_difference": 0.085, "mean_absolute_difference_as_percent_of_the_mean_size": 6.9, "mean_absolute_difference_in_changes_between_members_as_percent_of_their_mean_size": 23.1}}}, {"quantity": "the saddle's energy from the gas, in eV", "methods_and_checks": ["Plane-wave PAW DFT on slabs in VASP 6.6.1, with no zero-point terms. A learned potential proposed the structures, r²SCAN+rVV10 converged them, and any other method is a single point on those. This sort of step missed our check against measurements. Against 4 measured apparent activation energies, of silanes with silica's OH and of water with Al–CH₃, with zero-point terms added, r²SCAN+rVV10 was off by 0.27 eV on average (31% of their mean size), and too low in 2. On the same structures the error was 0.26 eV (30%) in HSE06-D3(BJ), 0.28 eV (33%) in rev-vdW-DF2, 0.48 eV (56%) in RPBE. Of 5 differences over 0.3 eV between those cases, r²SCAN+rVV10 had the right sign in 3, and was off by 0.45 eV (55%) on average. One reference was measured in supercritical CO₂, and one is our slope through two measured rates. No barrier of a metal precursor, or on a nitride, was checked. As a rough test of energies, one molecule's ligand exchanges in r²SCAN+rVV10 released this share of a whole cycle's measured heat, which includes the film's condensation: 72% for Al₂O₃. These checks, and any counts of repeated searches, are from calculations in our DFT code, another code. On our DFT code's structures for 81 cases, VASP's barriers and energies differed from that code's by a mean 0.016 eV in r²SCAN+rVV10 (1.4% of their mean size), by 0.009 eV or less in HSE06-D3(BJ) and RPBE (under 1%), and by 0.031 eV in rev-vdW-DF2 (3%). In the 38 quickest of 64 cases that were repeated whole, r²SCAN+rVV10's values differed by a median 0.013 eV (1%). But three of those searches ended with another path or site, and had values up to fourfold, or 1.5 eV, apart. RPBE has no dispersion term, so can put a state that dispersion binds, as it does a large adsorbed molecule, far too high. The methods' agreement is therefore also counted without it. A value “on a cluster” is a hybrid's on the slab, corrected to the named method on a cluster that is cut from it, and so isn't independent of that hybrid's."], "members": [{"member": "Cl", "note": "Its own record lists a doubt.", "r²SCAN+rVV10": 0.09, "CCSD(T) on a cluster": 0.21, "HSE06-D3(BJ)": 0.16, "rev-vdW-DF2": 0.12, "RPBE": 0.71, "ωB97M-V on a cluster": 0.18}, {"member": "H", "r²SCAN+rVV10": 0.64, "CCSD(T) on a cluster": 0.97, "HSE06-D3(BJ)": 0.71, "rev-vdW-DF2": 0.66, "RPBE": 1.22, "ωB97M-V on a cluster": 0.88}], "agreement": {"margin": 0.03, "all methods but CCSD(T) on a cluster and RPBE and ωB97M-V on a cluster": {"on_each_member's_sign": {"agree": 2, "disagree": 0}, "on_each_pair's_order": {"agree": 1, "disagree": 0}}, "all methods": {"on_each_member's_sign": {"agree": 2, "disagree": 0}, "on_each_pair's_order": {"agree": 1, "disagree": 0}}, "HSE06-D3(BJ) against r²SCAN+rVV10": {"on_each_member's_sign": {"agree": 2, "disagree": 0}, "on_each_pair's_order": {"agree": 1, "disagree": 0}, "mean_difference": 0.07, "mean_absolute_difference_as_percent_of_the_mean_size": 19.2, "mean_absolute_difference_in_changes_between_members_as_percent_of_their_mean_size": 0.0}, "rev-vdW-DF2 against r²SCAN+rVV10": {"on_each_member's_sign": {"agree": 2, "disagree": 0}, "on_each_pair's_order": {"agree": 1, "disagree": 0}, "mean_difference": 0.025, "mean_absolute_difference_as_percent_of_the_mean_size": 6.8, "mean_absolute_difference_in_changes_between_members_as_percent_of_their_mean_size": 1.8}, "CCSD(T) on a cluster against r²SCAN+rVV10": {"on_each_member's_sign": {"agree": 2, "disagree": 0}, "on_each_pair's_order": {"agree": 1, "disagree": 0}, "mean_difference": 0.225, "mean_absolute_difference_as_percent_of_the_mean_size": 61.6, "mean_absolute_difference_in_changes_between_members_as_percent_of_their_mean_size": 38.2}, "RPBE against r²SCAN+rVV10": {"on_each_member's_sign": {"agree": 2, "disagree": 0}, "on_each_pair's_order": {"agree": 1, "disagree": 0}, "mean_difference": 0.6, "mean_absolute_difference_as_percent_of_the_mean_size": 164.4, "mean_absolute_difference_in_changes_between_members_as_percent_of_their_mean_size": 7.3}, "ωB97M-V on a cluster against r²SCAN+rVV10": {"on_each_member's_sign": {"agree": 2, "disagree": 0}, "on_each_pair's_order": {"agree": 1, "disagree": 0}, "mean_difference": 0.165, "mean_absolute_difference_as_percent_of_the_mean_size": 45.2, "mean_absolute_difference_in_changes_between_members_as_percent_of_their_mean_size": 27.3}}}, {"quantity": "the adsorption energy, in eV", "methods_and_checks": ["Plane-wave PAW DFT on slabs in VASP 6.6.1, with no zero-point terms. A learned potential proposed the structures, r²SCAN+rVV10 converged them, and any other method is a single point on those. This sort of step missed our check against measurements. Against 4 measured apparent activation energies, of silanes with silica's OH and of water with Al–CH₃, with zero-point terms added, r²SCAN+rVV10 was off by 0.27 eV on average (31% of their mean size), and too low in 2. On the same structures the error was 0.26 eV (30%) in HSE06-D3(BJ), 0.28 eV (33%) in rev-vdW-DF2, 0.48 eV (56%) in RPBE. Of 5 differences over 0.3 eV between those cases, r²SCAN+rVV10 had the right sign in 3, and was off by 0.45 eV (55%) on average. One reference was measured in supercritical CO₂, and one is our slope through two measured rates. No barrier of a metal precursor, or on a nitride, was checked. As a rough test of energies, one molecule's ligand exchanges in r²SCAN+rVV10 released this share of a whole cycle's measured heat, which includes the film's condensation: 72% for Al₂O₃. These checks, and any counts of repeated searches, are from calculations in our DFT code, another code. On our DFT code's structures for 81 cases, VASP's barriers and energies differed from that code's by a mean 0.016 eV in r²SCAN+rVV10 (1.4% of their mean size), by 0.009 eV or less in HSE06-D3(BJ) and RPBE (under 1%), and by 0.031 eV in rev-vdW-DF2 (3%). In the 38 quickest of 64 cases that were repeated whole, r²SCAN+rVV10's values differed by a median 0.013 eV (1%). But three of those searches ended with another path or site, and had values up to fourfold, or 1.5 eV, apart. RPBE has no dispersion term, so can put a state that dispersion binds, as it does a large adsorbed molecule, far too high. The methods' agreement is therefore also counted without it. A value “on a cluster” is a hybrid's on the slab, corrected to the named method on a cluster that is cut from it, and so isn't independent of that hybrid's."], "members": [{"member": "Cl", "note": "Its own record lists a doubt.", "r²SCAN+rVV10": -0.69, "CCSD(T) on a cluster": -0.68, "HSE06-D3(BJ)": -0.7, "rev-vdW-DF2": -0.67, "RPBE": -0.3, "ωB97M-V on a cluster": -0.68}, {"member": "H", "r²SCAN+rVV10": -0.77, "CCSD(T) on a cluster": -0.66, "HSE06-D3(BJ)": -0.74, "rev-vdW-DF2": -0.74, "RPBE": -0.34, "ωB97M-V on a cluster": -0.68}], "agreement": {"margin": 0.03, "all methods but CCSD(T) on a cluster and RPBE and ωB97M-V on a cluster": {"on_each_member's_sign": {"agree": 2, "disagree": 0}, "on_each_pair's_order": {"agree": 1, "disagree": 0}}, "all methods": {"on_each_member's_sign": {"agree": 2, "disagree": 0}, "on_each_pair's_order": {"agree": 0, "disagree": 0, "too_close_to_tell": 1}}, "HSE06-D3(BJ) against r²SCAN+rVV10": {"on_each_member's_sign": {"agree": 2, "disagree": 0}, "on_each_pair's_order": {"agree": 1, "disagree": 0}, "mean_difference": 0.01, "mean_absolute_difference_as_percent_of_the_mean_size": 2.7, "mean_absolute_difference_in_changes_between_members_as_percent_of_their_mean_size": 50.0}, "rev-vdW-DF2 against r²SCAN+rVV10": {"on_each_member's_sign": {"agree": 2, "disagree": 0}, "on_each_pair's_order": {"agree": 1, "disagree": 0}, "mean_difference": 0.025, "mean_absolute_difference_as_percent_of_the_mean_size": 3.4, "mean_absolute_difference_in_changes_between_members_as_percent_of_their_mean_size": 12.5}, "CCSD(T) on a cluster against r²SCAN+rVV10": {"on_each_member's_sign": {"agree": 2, "disagree": 0}, "on_each_pair's_order": {"agree": 0, "disagree": 0, "too_close_to_tell": 1}, "mean_difference": 0.06, "mean_absolute_difference_as_percent_of_the_mean_size": 8.2, "mean_absolute_difference_in_changes_between_members_as_percent_of_their_mean_size": 125.0}, "RPBE against r²SCAN+rVV10": {"on_each_member's_sign": {"agree": 2, "disagree": 0}, "on_each_pair's_order": {"agree": 1, "disagree": 0}, "mean_difference": 0.41, "mean_absolute_difference_as_percent_of_the_mean_size": 56.2, "mean_absolute_difference_in_changes_between_members_as_percent_of_their_mean_size": 50.0}, "ωB97M-V on a cluster against r²SCAN+rVV10": {"on_each_member's_sign": {"agree": 2, "disagree": 0}, "on_each_pair's_order": {"agree": 0, "disagree": 0, "too_close_to_tell": 1}, "mean_difference": 0.05, "mean_absolute_difference_as_percent_of_the_mean_size": 6.8, "mean_absolute_difference_in_changes_between_members_as_percent_of_their_mean_size": 100.0}}}, {"quantity": "the reaction energy, in eV", "methods_and_checks": ["Plane-wave PAW DFT on slabs in VASP 6.6.1, with no zero-point terms. A learned potential proposed the structures, r²SCAN+rVV10 converged them, and any other method is a single point on those. This sort of step missed our check against measurements. Against 4 measured apparent activation energies, of silanes with silica's OH and of water with Al–CH₃, with zero-point terms added, r²SCAN+rVV10 was off by 0.27 eV on average (31% of their mean size), and too low in 2. On the same structures the error was 0.26 eV (30%) in HSE06-D3(BJ), 0.28 eV (33%) in rev-vdW-DF2, 0.48 eV (56%) in RPBE. Of 5 differences over 0.3 eV between those cases, r²SCAN+rVV10 had the right sign in 3, and was off by 0.45 eV (55%) on average. One reference was measured in supercritical CO₂, and one is our slope through two measured rates. No barrier of a metal precursor, or on a nitride, was checked. As a rough test of energies, one molecule's ligand exchanges in r²SCAN+rVV10 released this share of a whole cycle's measured heat, which includes the film's condensation: 72% for Al₂O₃. These checks, and any counts of repeated searches, are from calculations in our DFT code, another code. On our DFT code's structures for 81 cases, VASP's barriers and energies differed from that code's by a mean 0.016 eV in r²SCAN+rVV10 (1.4% of their mean size), by 0.009 eV or less in HSE06-D3(BJ) and RPBE (under 1%), and by 0.031 eV in rev-vdW-DF2 (3%). In the 38 quickest of 64 cases that were repeated whole, r²SCAN+rVV10's values differed by a median 0.013 eV (1%). But three of those searches ended with another path or site, and had values up to fourfold, or 1.5 eV, apart. RPBE has no dispersion term, so can put a state that dispersion binds, as it does a large adsorbed molecule, far too high. The methods' agreement is therefore also counted without it. A value “on a cluster” is a hybrid's on the slab, corrected to the named method on a cluster that is cut from it, and so isn't independent of that hybrid's."], "members": [{"member": "Cl", "note": "Its own record lists a doubt.", "r²SCAN+rVV10": 0.26, "HSE06-D3(BJ)": 0.3, "rev-vdW-DF2": 0.25, "RPBE": 0.35}, {"member": "H", "r²SCAN+rVV10": -0.94, "CCSD(T) on a cluster": -0.85, "HSE06-D3(BJ)": -0.84, "rev-vdW-DF2": -0.91, "RPBE": -0.61, "ωB97M-V on a cluster": -0.86}], "agreement": {"margin": 0.03, "all methods but RPBE and CCSD(T) on a cluster and ωB97M-V on a cluster": {"on_each_member's_sign": {"agree": 2, "disagree": 0}, "on_each_pair's_order": {"agree": 1, "disagree": 0}}, "all methods": {"on_each_member's_sign": {"agree": 2, "disagree": 0}, "on_each_pair's_order": {"agree": 1, "disagree": 0}}, "HSE06-D3(BJ) against r²SCAN+rVV10": {"on_each_member's_sign": {"agree": 2, "disagree": 0}, "on_each_pair's_order": {"agree": 1, "disagree": 0}, "mean_difference": 0.07, "mean_absolute_difference_as_percent_of_the_mean_size": 11.7, "mean_absolute_difference_in_changes_between_members_as_percent_of_their_mean_size": 5.0}, "rev-vdW-DF2 against r²SCAN+rVV10": {"on_each_member's_sign": {"agree": 2, "disagree": 0}, "on_each_pair's_order": {"agree": 1, "disagree": 0}, "mean_difference": 0.01, "mean_absolute_difference_as_percent_of_the_mean_size": 3.3, "mean_absolute_difference_in_changes_between_members_as_percent_of_their_mean_size": 3.3}, "RPBE against r²SCAN+rVV10": {"on_each_member's_sign": {"agree": 2, "disagree": 0}, "on_each_pair's_order": {"agree": 1, "disagree": 0}, "mean_difference": 0.21, "mean_absolute_difference_as_percent_of_the_mean_size": 35.0, "mean_absolute_difference_in_changes_between_members_as_percent_of_their_mean_size": 20.0}}}]}